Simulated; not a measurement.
{"formula": "SrHf7O15", "space_group": "P-1", "property": "band gap", "method": {"name": "HSE06, without phonons or spin–orbit coupling, but for the values that name the coupling", "program": "dft", "known_error": "In our tests on crystals other than halides to which it gave 4 to 6 eV, HSE06 missed 14 measured band gaps by 0.4 eV on average, nearly always too narrow, and 28 edges of absorption by as much, either way."}, "notes": ["HSE06's band edges were sought on its k-mesh, at points where the ground state's bands lie at or near their edges, and where its own levels pointed to a narrower gap. So a place that symmetry doesn't fix is usually taken from those bands, and is only rough.", "The change that spin–orbit coupling makes to the gap is from HSE06 made self-consistent with it.", "Coordinates of k are in the reciprocal axes of the conventional cell."], "structure": {"cell": {"a": 7.337, "b": 7.368, "c": 10.238, "alpha": 88.3, "beta": 88.32, "gamma": 90}, "sites": [["Sr", "2i", 0.0049, 0.2524, 0.2426], ["Hf", "2i", 0.0056, 0.2465, 0.7448], ["Hf", "2i", 0.2413, 0.5227, 0.4876], ["Hf", "2i", 0.2432, 0.0137, 0.4957], ["Hf", "2i", 0.2645, 0.0207, 0.9953], ["Hf", "2i", 0.2731, 0.483, 1.0001], ["Hf", "2i", 0.4823, 0.2452, 0.74], ["Hf", "2i", 0.4968, 0.7276, 0.7321], ["O", "2i", 0.031, 0.4754, 0.6169], ["O", "2i", 0.0308, 0.9745, 0.3823], ["O", "2i", 0.0488, 0.9566, 0.116], ["O", "2i", 0.0694, 0.5532, 0.1176], ["O", "2i", 0.2355, 0.2649, 0.8747], ["O", "2i", 0.2523, 0.1951, 0.6407], ["O", "2i", 0.2574, 0.7077, 0.3325], ["O", "2i", 0.2688, 0.2857, 0.3898], ["O", "2i", 0.2709, 0.7731, 0.5978], ["O", "2i", 0.2862, 0.7535, 0.8891], ["O", "2i", 0.3035, 0.2385, 0.1178], ["O", "2i", 0.4536, 0.491, 0.6258], ["O", "2i", 0.462, 0.0048, 0.3604], ["O", "2i", 0.4667, 0.9183, 0.1052], ["O", "2i", 0.476, 0.5317, 0.1283]], "relaxed_in": "r²SCAN", "starting_structure": "a calculated one from the Open Quantum Materials Database"}, "values": {"band_gap_eV": 5.89, "gap_type": "indirect, but nearly direct", "valence_top_at": "zone-boundary point k = (0.5, −0.5, 0)", "conduction_bottom_at": "near k = (0.42, 0.06, −0.28)", "least_direct_gap_eV": 5.91, "least_direct_gap_at": "zone-boundary point k = (0.5, −0.5, 0)", "band_gap_with_spin_orbit_eV": 5.87, "gap_type_with_spin_orbit": "direct, or nearly so", "least_direct_gap_with_spin_orbit_eV": 5.87}, "ground_state": {"method": "r²SCAN", "program": "dft", "energy_above_hull_meV_per_atom": 73, "band_gap_eV": 4.75, "band_gap_with_spin_orbit_eV": 4.73, "magnetic_order": "none"}, "run_times": {"this_property": ["HSE06 single point with band energies (46 atoms, 12 k-points, bands at 7 k-points): 48 s on 32 vCPUs (AMD EPYC).", "HSE06 single point with band energies (46 atoms, 8 k-points, bands at 1 k-point): 53 s on 16 vCPUs (Intel Xeon).", "HSE06+SOC single point with band energies (46 atoms, 8 k-points, bands at 1 k-point): 3.5 min on 32 vCPUs (AMD EPYC).", "Together these used 2.5 vCPU-hours."]}}